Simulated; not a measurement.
{"formula": "Bi2CoMnO6", "space_group": "C2/c", "property": "dielectric response", "method": {"name": "r²SCAN+U (U = 2.3 eV on Co and 1.7 eV on Mn) finite displacements for the vibrations and the Born charges, by forces and Berry phases, and PBEsol+U (U = 3.32 eV on Co and 3.9 eV on Mn) perturbation theory for the electronic permittivity, at 0 K, in its magnetic order", "program": "dft", "known_error": "In our tests on magnetic insulators, nearly all with a U, PBEsol's electronic permittivity on its own structures was typically 17% above the measured one (17 crystals, whose mean errors ran from 5 to 40%), and in CrN, where it stood in as it does here, both permittivities were about 35% above those of one measured film."}, "notes": ["The indices and the reflectance, at normal incidence, hold well below the gap and above the vibrations, and the polarisability is by Clausius and Mossotti's relation. A single permittivity is a mean over directions, and the single index and the reflectance follow from the mean electronic permittivity. The principal indices are listed lowest first, and the birefringence is their spread.", "Tensors have x along a and y in the plane of a and b, and a Born tensor is that of the atom at its site's listed position, with a row for each direction of the field. An element's sites are numbered in the structure's order.", "The listed frequencies are harmonic, at Γ and transverse, with each degenerate set given once. Stability away from Γ wasn't calculated.", "The values leave out spin–orbit coupling.", "The remaining notes are on the crystal's structure and ground state.", "In our tests on oxides, the gap in r²SCAN with a U missed measured ones by 0.5 eV on average, and was about as often too wide as too narrow.", "r²SCAN+U can choose the wrong magnetic order, or give one to a crystal that really has none."], "caution": "Some of these results are doubtful; see the notes after them.", "values": {"static_permittivity": 46.6, "electronic_permittivity": 9.32, "ionic_permittivity": 37.3, "refractive_index": 3.05, "principal_refractive_indices": [2.974, 3.077, 3.104], "birefringence": 0.13, "reflectance_below_the_gap": 0.256, "electronic_polarisability_Å3_per_formula_unit": 20.9, "static_permittivity_tensor": [[46.9, 0, -0.2], [0, 51.8, 0], [-0.2, 0, 41.0]], "electronic_permittivity_tensor": [[8.85, 0, -0.01], [0, 9.47, 0], [-0.01, 0, 9.64]], "born_charges_e": [{"site": "Bi", "mean": 4.72, "tensor": [[4.52, 0.18, 0.28], [0.24, 4.65, -0.29], [-0.16, -0.06, 4.99]]}, {"site": "Co", "mean": 2.73, "tensor": [[2.82, 0, 0.15], [0, 2.49, 0], [0.19, 0, 2.87]]}, {"site": "Mn", "mean": 4.06, "tensor": [[3.5, 0.66, -0.57], [0.86, 4.4, 0.15], [-0.07, 0.37, 4.28]]}, {"site": "O1", "mean": -2.68, "tensor": [[-3.36, -0.15, -0.06], [-0.28, -2.36, 0.24], [0.2, 0.55, -2.31]]}, {"site": "O2", "mean": -2.79, "tensor": [[-1.89, 0.03, -0.1], [0.03, -2.64, -0.62], [-0.19, -0.17, -3.84]]}, {"site": "O3", "mean": -2.64, "tensor": [[-2.44, 0.03, 0.09], [-0.04, -3.08, -0.37], [0.09, -0.6, -2.41]]}], "infrared_active_frequencies_cm-1": [64, 71, 88, 90, 92, 140, 179, 206, 220, 237, 251, 278, 284, 291, 312, 329, 368, 378, 395, 401, 403, 418, 446, 453, 477, 481, 534, 543, 554, 626], "permittivity_that_each_adds": [4.88, 3.8, 2.74, 7.95, 2.83, 4.29, 0.24, 0.15, 0.84, 2.14, 1.7, 0.83, 0.15, 0.16, 0.06, 0.12, 0.04, 0.23, 0.42, 0.91, 0.08, 0.82, 0.49, 0.13, 0.54, 0.15, 0.34, 0.18, 0.07, 0.0], "other_optical_frequencies_cm-1": [64, 75, 97, 101, 103, 110, 147, 198, 212, 222, 226, 265, 277, 313, 343, 356, 359, 394, 417, 447, 453, 465, 500, 514, 537, 612, 615], "highest_polar_longitudinal_frequency_cm-1": 626}, "structure": {"cell": {"a": 9.548, "b": 5.445, "c": 9.645, "beta": 107.98}, "sites": [["Bi", "8f", 0.1328, 0.2183, 0.6251], ["Co", "4e", 0, 0.2428, 0.25], ["Mn", "4c", 0.25, 0.25, 0], ["O", "8f", 0.0921, 0.1922, 0.0808], ["O", "8f", 0.1522, 0.0412, 0.8413], ["O", "8f", 0.1617, 0.4628, 0.3879]], "relaxed_in": "r²SCAN+U (U = 2.3 eV on Co and 1.7 eV on Mn)", "starting_structure": "a calculated one from the Materials Project"}, "ground_state": {"method": "r²SCAN+U", "program": "dft", "energy_above_hull_meV_per_atom": 22, "magnetic_order": "ferromagnetic"}, "notes_on_the_results": {"notes": ["Perturbation theory here doesn't take r²SCAN with spin, so the electronic permittivity is PBEsol+U's, on the same structure. HSE06 gave no electronic permittivity. The response to a field didn't converge with the k-points of our usual mesh, and no finer one was run. So PBEsol stood in for HSE06, with a U of 3.32 eV on Co and 3.9 eV on Mn. In our tests PBEsol+U's value was 8 to 34% above HSE06's in seven magnets, and 81% in one with a narrow gap, so it doesn't compare well with another crystal's in HSE06.", "Of the 37.3 that the ions add to the mean permittivity, 7.95 comes from the vibration at 90 cm⁻¹ (kinetic energy 53% O, 22% Bi and 20% Mn), 4.88 from that at 64 cm⁻¹ (89% Bi) and 4.29 from that at 140 cm⁻¹ (39% Bi, 28% O, 17% Mn and 16% Co). The polar vibrations' mean frequency, weighted by what each adds and taken over inverse squares, is 97 cm⁻¹.", "The lowest optical vibration's kinetic energy is 89% Bi, and the highest one's 84% O and 16% Mn.", "With so narrow a gap the electronic permittivity can be far off.", "The structure's symmetry forbids piezoelectricity.", "For comparison, the crystal was relaxed again and calculated wholly in PBEsol, with a U of 3.32 eV on Co and 3.9 eV on Mn. Its volume there is 1.5% smaller. That gives a mean electronic permittivity of 9.94 and a static one of 50.2, with the lowest vibration at 63 cm⁻¹. That relaxation, and any run in PBEsol with phonons or Berry phases, count in this record's times, but not in its values.", "The remaining notes are on the crystal's structure and ground state.", "The crystal's relaxation began in space group C2 with 20 atoms in the primitive cell, and ended within 0.03 Å of the higher symmetry of space group C2/c."]}, "run_times": {"this_property": ["r²SCAN+U finite-difference Γ-point phonons with their ground state (20 atoms, 96 k-points, spin-polarised): 42 min on 16 vCPUs (AMD EPYC).", "r²SCAN+U single point with Berry-phase polarisation, 31 runs (20 atoms, 196 k-points, spin-polarised): 1.9 to 6.7 min each on 16 vCPUs (AMD EPYC), summing to 2.5 h.", "HSE06 single point (20 atoms, 32 k-points, spin-polarised): 5.5 min on 16 vCPUs (AMD EPYC).", "HSE06 DFPT permittivity and Born charges with their ground state (20 atoms, 32 k-points, spin-polarised): 40 min on 32 vCPUs (AMD EPYC).", "PBEsol+U single point, 7 runs (20 atoms, spin-polarised): from 7 s (24 k-points, light settings) to 4.1 min (192 k-points) on 4 vCPUs, summing to 5.6 min.", "PBEsol+U single point (20 atoms, 192 k-points, spin-polarised): 15 s on 16 vCPUs (AMD EPYC).", "PBEsol+U search for the lowest filling of the orbitals, 3 runs (20 atoms, 15 k-points, spin-polarised, light settings): 10 s to 1.8 min each on 4 vCPUs, summing to 2.1 min.", "PBEsol+U single point with band energies, 3 runs (20 atoms, 192 k-points, spin-polarised): from 19 s (bands at 15 k-points) to 30 s (bands at 162 k-points) on 16 vCPUs (AMD EPYC), summing to 69 s.", "PBEsol+U single point with band energies (20 atoms, 192 k-points, bands at 162 k-points, spin-polarised): 4 s on one H100 GPU.", "PBEsol+U single point with band energies, 2 runs (20 atoms, 192 k-points, spin-polarised): 25 s (bands at 15 k-points) and 56 s (bands at 43 k-points) on 4 vCPUs.", "PBEsol+U DFPT permittivity and Born charges with their ground state (20 atoms, 96 k-points, 640-point k-mesh for the field's response in a reduced basis, spin-polarised): 14 min on 32 vCPUs (Intel Xeon).", "PBEsol+U relaxation (20 atoms, 81 k-points, spin-polarised, 7 steps): 48 s on 4 vCPUs (AMD EPYC 9R45).", "PBEsol+U DFPT Γ-point phonons, permittivity and Born charges with their ground state (20 atoms, 96 k-points, 640-point k-mesh for the field's response in a reduced basis, spin-polarised): 38 min on 32 vCPUs (Intel Xeon).", "Together these used 102 vCPU-hours and 4 s of an H100."]}}